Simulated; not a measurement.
{"formula": "Au4Zn4Sn", "space_group": "I4/m", "property": "Mössbauer parameters", "of": {"nucleus": "197Au"}, "method": {"name": "r²SCAN", "program": "dft", "known_error": "Those of linear gold(I) were 11 to 38% too small, and those of square-planar gold(III) up to 1.9 mm/s off, most of all where the measured one is near zero."}, "notes": ["Spin–orbit coupling is left out, which can move the gradients at and beside Au and Sn. In our tests it moved some heavy elements' by next to nothing, and Bi's in Bi₂Se₃ by over half.", "The line was fitted to shifts from −1.47 to +2.45 mm/s, so one outside that range may be further off."], "values": {"sites": {"Au": {"isomer_shift_mm_per_s": null, "quadrupole_splitting_mm_per_s": 0.58, "Vzz_1e21_V_per_m2": 5.06, "asymmetry": 0.72, "Vzz_axis": "at right angles to c"}}}, "structure": {"cell": {"a": 8.241, "c": 4.645}, "sites": [["Au", "8h", 0.2715, 0.3822, 0], ["Zn", "8h", 0.0681, 0.64, 0], ["Sn", "2a", 0, 0, 0]], "relaxed_in": "r²SCAN", "starting_structure": "a calculated one from the Alexandria database"}, "ground_state": {"method": "r²SCAN", "program": "dft", "energy_above_hull_meV_per_atom": 124, "magnetic_order": "none"}, "notes_on_the_results": {"notes": ["The parameters are for atoms at rest. Velocities are for the γ ray of 77.3 keV. The splitting has the sign of eQVzz, for the ground level's tabulated quadrupole moment Q of +547 mb (Stone, IAEA, INDC(NDS)-0833, 2021).", "At Au the isomer shift comes out as +2.89 mm/s.", "By Löwdin's projections in the DFT code, Au's d orbitals hold 9.76 electrons, and dxy + dx²−y² − (dxz + dyz)/2 − dz² is −0.02, with z along the axis of Vzz. These counts move charge from anions to cations, so they compare only between sites with like neighbours, and to about 0.03 electron. A positive imbalance makes Vzz more positive, but uneven p orbitals, which aren't counted, often outweigh it.", "The isomer shift is against a source in Pt, from the density at the nucleus by a straight line that is fitted to the measured shifts of 12 sites. It misses those by nearly a fifth of their range, so the shift isn't given as a value."]}, "run_times": {"this_property": ["r²SCAN single point with electric field gradients (9 atoms, 2,592 k-points): 2.9 min on 4 vCPUs (Intel Xeon).", "r²SCAN single point with electric field gradients on a coarser k-mesh as a check (9 atoms, 1,215 k-points): 63 s on 4 vCPUs (Intel Xeon).", "r²SCAN single point (9 atoms, 648 k-points): 46 s on 4 vCPUs (Intel Xeon).", "Together these used 19 vCPU-minutes."]}}